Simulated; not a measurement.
{"formula": "MgSe", "space_group": "Fm-3m", "property": "point defect", "of": {"defect": "Li on Mg's site"}, "method": {"name": "r²SCAN supercell at one k-point, searched from several starting structures in PBEsol, corrected for its size, and set against HSE06's band edges", "program": "VASP 6.6.1, with our DFT code for the band edges and the permittivity, and pydefect 0.10.1 for the correction", "known_error": "Twenty-four acceptors' levels were 0.26 eV from measured ones on average, and mostly too deep, and localised holes were up to 0.8 eV too deep; formation energies were 0.5 eV off for Schottky and Frenkel pairs, nearly all in halides, and a like calculation of neutral oxygen vacancies was 0.8 eV off."}, "notes": ["Charges from +1 to −1 were calculated, in a supercell of 54 atoms whose images lie 11.6 Å apart. There, at one mean-value k-point, away from Γ, VASP relaxed seven defect structures with PBEsol, and then, with r²SCAN, the best at each charge that the defect held. A relaxation stops, often at its first step in the second functional, once it is predicted to gain under 4 meV more in the first or 8 meV in the second, and that gain is counted. One that runs out of steps may have up to 50 meV left. The size correction (after Kumagai and Oba) uses a static permittivity of 17.2.", "Aligned by the mean electrostatic potential, HSE06's valence-band top lies 0.32 eV below r²SCAN's, and its conduction-band bottom 0.11 eV below r²SCAN's, whose gap is 2.44 eV with the supercell's settings. Unless it is said below, a deep level stays put while those edges move, so its depth changes by that edge's shift.", "The remaining notes are on the crystal's structure and ground state.", "A real form can lie above another if it is made at high pressure or temperature. DFT can also misrank two forms, as r²SCAN puts rutile above anatase, and hcp Co above bcc.", "The gap in r²SCAN is typically 20 to 30% too narrow, by our tests."], "caution": "Some of these results are doubtful; see the notes after them.", "values": {"host_band_gap_eV": 2.66, "stable_charges": [0, -1], "further_charges_may_be_stable": true, "transition_levels": [{"charges": "0/-1", "above_valence_band_eV": 0.29, "below_conduction_band_eV": 2.37}], "formation_energy_with_fermi_level_at_valence_band_top_eV": {"0": 0.82, "-1": 1.11}, "formation_energy_with_fermi_level_in_mid_gap_eV": -0.22, "growth_for_these_energies": {"favours_the_defect": "most", "chemical_potentials_from_elements_at_0_K_eV": {"Li": -2.12, "Mg": -2.87}, "in_equilibrium_with": ["solid MgSe₂ from the Materials Project", "solid Li₂Se from the Materials Project"]}, "unpaired_electrons": {"0": 1, "-1": 0}}, "structure": {"cell": {"a": 5.473}, "sites": [["Mg", "4a", 0, 0, 0], ["Se", "4b", 0.5, 0.5, 0.5]], "relaxed_in": "r²SCAN", "starting_structure": "a measured one from the Crystallography Open Database"}, "ground_state": {"method": "r²SCAN", "program": "our DFT code", "energy_above_hull_meV_per_atom": 11, "magnetic_order": "none"}, "notes_on_the_results": {"notes": ["At the level (0/−1) the hole is localised on a single Se (one with 1 Li and 5 Mg neighbours), though it is at the point of spreading. Its energy is taken from the orbital that it empties, in the distorted cell with that orbital filled, since r²SCAN would spread it out, and moves with the valence-band top from r²SCAN to HSE06. In our tests holes that spread this far over their neighbours came out 0.2 to 0.3 eV too deep in a cell of the usual size. So this acceptor may really be shallow. It isn't known whether the defect can turn positive, since no starting structure put a second hole into the first one's distortion.", "At a charge of −1, it has 6 Se at 2.76 to 2.79 Å, where Mg had 6 Se at 2.74 Å. At a charge of 0 the defect has the localised hole. 35% of its orbital is on one Se, with 34% in all on four more Se nearby. The first Se's 5 bonds to Mg, of 2.68 to 2.71 Å, lengthen by between 0.05 and 0.24 Å, and its bond to Li, of 2.76 Å, lengthens by 0.22 Å.", "The following capture's numbers are only for information, and aren't settled, since the carrier is loosely trapped, and in GaN such a one's emission came out 0.8 eV too low. At a charge of 0 the defect can capture an electron from the conduction-band bottom, which frees 2.37 eV. The atoms then move, by 1.8 amu^½ Å in mass-weighted distance, and give 0.50 eV to phonons, so the emission peaks at 1.87 eV. Of that relaxation, 0.22 eV is the correction for the cell's size, mostly for the ions' polarisation beyond it. The motion and its forces are only those within the cell. By the forces that set off that motion, the phonons' mean energy is 33 meV, and so the Huang–Rhys factor is 15. That makes the band 0.30 eV wide at half its height in the cold, and 0.40 eV at 300 K. The two states' parabolas cross 1.7 eV up, which is the classical barrier to capture without light. Any error in HSE06's gap passes into these energies.", "These further numbers aren't settled. A state at a charge of +1 isn't counted, since this method can't put a further, loosely held hole on the same footing as the trapped first one. If it is counted, then by r²SCAN's own states, at +1 and −1, without the trapped one, (+1/−1) lies 0.06 eV above the valence-band top.", "With the Fermi level less than 1.54 eV below the conduction-band bottom its energy is below zero, so it would form until it had pushed the Fermi level back.", "Only the nearest neighbours are listed, so longer bonds may be left out. HSE06 often makes so wide a gap too narrow, by a few tenths of an eV or, in the widest, by over 2 eV, so levels may lie further from one edge or both than is given, and one just inside the true gap may be missed. The edges' error also passes into the formation energies of charged states, and of those with a shallow or localised carrier.", "The remaining notes are on the crystal's structure and ground state.", "The crystal lies 11 meV per atom above another structure of this formula, one from the Materials Project in space group P6_3mc."]}, "run_times": {"this_property": ["Our DFT code, r²SCAN single point (2 atoms, 6×6×6 k-mesh): 4 s on 4 vCPUs (AMD EPYC).", "Our DFT code, HSE06 single point with band energies (2 atoms, 6×6×6 k-mesh, bands at 1 k-point): 6 s on 16 vCPUs (AMD EPYC).", "Our DFT code, r²SCAN single point with band energies (2 atoms, 432 k-points, bands at 4 k-points): 6 s on 4 vCPUs (AMD EPYC).", "Our DFT code, r²SCAN DFPT Γ-point phonons, permittivity and Born charges with their ground state (2 atoms, 6×6×6 k-mesh, further k-points of its own for the field's response): 9 s on 4 vCPUs (Intel Xeon).", "pydefect, finite-size charge corrections, 12 runs: 2 to 4 s each on 4 vCPUs, summing to 34 s.", "Its runs, timed or not, include those on the perfect crystal, and any on an element, but not those behind its hull of competing phases."]}}